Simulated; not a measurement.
{"formula": "Sr2RuRh3Si4", "space_group": "P-4m2", "property": "electric field gradients and quadrupole couplings", "method": {"name": "r²SCAN", "program": "dft", "known_error": "In our tests on 74 crystals, 83 quadrupole couplings of various elements lay typically 10% from the measured ones, and within 25% four times in five, though small ones can be far off."}, "notes": ["The gradients are for atoms at rest. Vzz is the tensor's principal value of largest size. A coupling is the size of eQVzz/h, for the isotope's tabulated quadrupole moment Q (Stone, IAEA, INDC(NDS)-0833, 2021). A site's number counts its element's sites in the structure's order."], "structure": {"cell": {"a": 4.145, "c": 10.523}, "sites": [["Sr", "2g", 0, 0.5, 0.2475], ["Ru", "1a", 0, 0, 0], ["Rh", "1b", 0.5, 0.5, 0], ["Rh", "1c", 0.5, 0.5, 0.5], ["Rh", "1d", 0, 0, 0.5], ["Si", "2g", 0, 0.5, 0.613], ["Si", "2g", 0, 0.5, 0.8924]], "relaxed_in": "r²SCAN", "starting_structure": "a guess, made by putting other elements into another crystal's structure, and relaxing or resizing it with learned potentials"}, "values": {"sites": {"Sr": {"Vzz_1e21_V_per_m2": -6.22, "asymmetry": 0.08, "isotope": "87Sr", "quadrupole_coupling_size_MHz": 45.8, "highest_NQR_line_MHz": 7.64}, "Ru": {"Vzz_1e21_V_per_m2": 3.91, "asymmetry": 0.0, "Vzz_axis": "along c", "isotope": "101Ru", "quadrupole_coupling_size_MHz": 43.5, "highest_NQR_line_MHz": 13.0}, "Rh1": {"Vzz_1e21_V_per_m2": 5.6, "asymmetry": 0.0}, "Rh2": {"Vzz_1e21_V_per_m2": -1.74, "asymmetry": 0.0}, "Rh3": {"Vzz_1e21_V_per_m2": -1.61, "asymmetry": 0.0}, "Si1": {"Vzz_1e21_V_per_m2": 1.93, "asymmetry": 0.03}, "Si2": {"Vzz_1e21_V_per_m2": 3.35, "asymmetry": 0.51}}}, "ground_state": {"method": "r²SCAN", "program": "dft", "energy_above_hull_meV_per_atom": 0, "magnetic_order": "none"}, "notes_on_the_results": {"notes": ["By Löwdin's projections, Ru's d orbitals hold 7.56 electrons, and dxy + dx²−y² − (dxz + dyz)/2 − dz² is −0.20, with z along the axis of Vzz. These counts move charge from anions to cations, so they compare only between sites with like neighbours, and to about 0.03 electron. A positive imbalance makes Vzz more positive, but uneven p orbitals, which aren't counted, often outweigh it.", "At Sr, Rh1, Rh2, Rh3, Si1 and Si2, a coarser mesh of k-points may change the gradient by up to a quarter, or by 0.04 × 10²¹ V/m² where it is small."]}, "run_times": {"this_property": ["r²SCAN single point with electric field gradients (10 atoms, 2,250 k-points): 23 s on 16 vCPUs (AMD EPYC).", "r²SCAN single point with electric field gradients (10 atoms, 968 k-points): 42 s on 4 vCPUs (AMD EPYC).", "r²SCAN single point (10 atoms, 486 k-points): 33 s on 4 vCPUs (AMD EPYC).", "Together these used 11 vCPU-minutes."]}}